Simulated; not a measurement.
{"formula": "SrLaZn4", "space_group": "Imm2", "property": "electric field gradients and quadrupole couplings", "method": {"name": "r²SCAN", "program": "dft", "known_error": "In our tests on 74 crystals, 83 quadrupole couplings of various elements lay typically 10% from the measured ones, and within 25% four times in five, though small ones can be far off."}, "notes": ["The gradients are for atoms at rest. Vzz is the tensor's principal value of largest size. A coupling is the size of eQVzz/h, for the isotope's tabulated quadrupole moment Q (Stone, IAEA, INDC(NDS)-0833, 2021). A site's number counts its element's sites in the structure's order."], "caution": "Some of these results are doubtful; see the notes after them.", "structure": {"cell": {"a": 4.639, "b": 7.676, "c": 7.722}, "sites": [["Sr", "2a", 0, 0, 0], ["La", "2b", 0, 0.5, 0.0757], ["Zn", "4d", 0, 0.1873, 0.3736], ["Zn", "4d", 0, 0.2958, 0.7058]], "relaxed_in": "r²SCAN", "starting_structure": "a calculated one from the Open Quantum Materials Database"}, "values": {"sites": {"Sr": {"Vzz_1e21_V_per_m2": -2.6, "asymmetry": 0.13, "isotope": "87Sr", "quadrupole_coupling_size_MHz": 19.2, "highest_NQR_line_MHz": 3.19}, "La": {"Vzz_1e21_V_per_m2": -6.13, "asymmetry": 0.92, "Vzz_axis": "along a", "isotope": "139La", "quadrupole_coupling_size_MHz": 30.6, "highest_NQR_line_MHz": 5.95}, "Zn1": {"Vzz_1e21_V_per_m2": 2.38, "asymmetry": 0.36, "isotope": "67Zn", "quadrupole_coupling_size_MHz": 7.02, "highest_NQR_line_MHz": 2.06}, "Zn2": {"Vzz_1e21_V_per_m2": 5.8, "asymmetry": 0.26, "isotope": "67Zn", "quadrupole_coupling_size_MHz": 17.1, "highest_NQR_line_MHz": 5.06}}}, "ground_state": {"method": "r²SCAN", "program": "dft", "energy_above_hull_meV_per_atom": 6, "magnetic_order": "none"}, "notes_on_the_results": {"notes": ["At Sr, Zn1 and Zn2, a coarser mesh of k-points may change the gradient by up to a quarter, or by 0.04 × 10²¹ V/m² where it is small.", "Where the asymmetry is near 1, Vzz's sign and axis say little.", "The remaining notes are on the crystal's structure and ground state.", "Another structure of this formula, one built by analogy with a form of SrErZn₄, in space group P6/mmm, lies 6 meV per atom below the crystal."]}, "run_times": {"this_property": ["r²SCAN single point with electric field gradients (6 atoms, 2,916 k-points): 23 s on 16 vCPUs (AMD EPYC).", "r²SCAN single point with electric field gradients (6 atoms, 1,296 k-points): 39 s on 4 vCPUs (AMD EPYC).", "Together these used 8.7 vCPU-minutes."]}}